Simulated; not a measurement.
{"formula": "BaPdWO6", "space_group": "P312", "property": "electronic permittivity and Born charges", "method": {"name": "HSE06 perturbation theory, with the ions held, on the structure from r²SCAN", "program": "dft", "known_error": "In our tests of HSE06 on 19 crystals without moments, the electronic permittivity was typically 2% from the measured one, and at worst 35% too low."}, "notes": ["The indices and the reflectance, at normal incidence, hold well below the gap and above the vibrations, and the polarisability is by Clausius and Mossotti's relation. A single permittivity is a mean over directions, and the single index and the reflectance follow from the mean electronic permittivity. The principal indices are listed lowest first, and the birefringence is their spread.", "Tensors have x along a and y in the plane of a and b, and a Born tensor is that of the atom at its site's listed position, with a row for each direction of the field.", "The structure's stability wasn't tested in HSE06.", "The values leave out spin–orbit coupling.", "The remaining notes are on the crystal's structure and ground state.", "In our tests on compounds of Rh, Ir, Pd, Pt or Au with oxygen or a halogen, the gap in r²SCAN was typically 30 to 50% narrower than HSE06's, which may itself be too wide."], "values": {"electronic_permittivity": 4.65, "refractive_index": 2.16, "principal_refractive_indices": [1.795, 2.316, 2.316], "birefringence": 0.521, "reflectance_below_the_gap": 0.134, "electronic_polarisability_Å3_per_formula_unit": 17.9, "electronic_permittivity_tensor": [[5.36, 0, 0], [0, 5.36, 0], [0, 0, 3.22]], "born_charges_e": [{"site": "Ba", "mean": 3.05, "tensor": [[2.63, 0, 0], [0, 2.63, 0], [0, 0, 3.87]]}, {"site": "Pd", "mean": 3.29, "tensor": [[4.32, 0, 0], [0, 4.32, 0], [0, 0, 1.23]]}, {"site": "W", "mean": 7.01, "tensor": [[8.76, 0, 0], [0, 8.76, 0], [0, 0, 3.51]]}, {"site": "O", "mean": -2.22, "tensor": [[-1.38, 0.43, 0.72], [-0.41, -3.86, 0.57], [0.61, 0.22, -1.44]]}]}, "structure": {"cell": {"a": 5.256, "c": 5.719}, "sites": [["Ba", "1a", 0, 0, 0], ["Pd", "1d", "1/3", "2/3", 0.5], ["W", "1f", "2/3", "1/3", 0.5], ["O", "6l", 0.3895, 0.0112, 0.6897]], "relaxed_in": "r²SCAN", "starting_structure": "a calculated one from the Alexandria database"}, "ground_state": {"method": "r²SCAN", "program": "dft", "energy_above_hull_meV_per_atom": 79, "magnetic_order": "none"}, "run_times": {"this_property": ["HSE06 single point (9 atoms, 48 k-points): 14 s on 16 vCPUs (Intel Xeon).", "HSE06 DFPT permittivity and Born charges with their ground state (9 atoms, 48 k-points, further k-points of its own for the field's response): 33 s on 16 vCPUs (Intel Xeon).", "Together these used 13 vCPU-minutes."]}}